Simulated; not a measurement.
{"formula": "Sr3RuO6", "space_group": "P2_1/c", "property": "relaxed structure and formation energy", "method": {"name": "r²SCAN", "program": "dft", "known_error": "On oxides and halides in our tests, it missed measured formation enthalpies by 0.07 eV per atom and volumes by 1% on average. Its competing phases and elements may have used any of our builds. Put on one zero, their energies agreed within 0.13 meV per atom in nine of ten, but about one magnetic run in fifty ended in another state."}, "notes": ["A learned potential took the relaxation's first steps, and DFT finished it. No distortion of lower symmetry was looked for, except any that an order of spins or orbitals brings, so the crystal may be unstable against one.", "The hull is built from a list of measured and predicted phases of these elements, in the same method. Most of those were relaxed by a learned potential and then loosely by DFT, which in a few left the potential's cell as it was.", "In our tests the cohesive energies of 22 transition metals missed by 0.4 eV per atom on average, and a compound carries its elements' errors in proportion.", "The states at the Fermi level are averaged over about 0.1 eV.", "A label such as Sr1 counts that element's sites, in the structure's order.", "The formation energy is relative to fcc Sr (ferromagnetic in r²SCAN, unlike the real metal; the moments lower that metal by about 8 meV per Sr atom), hcp Ru and O₂ molecules.", "Without a U, r²SCAN can turn an insulating oxide or halide with moments into a metal.", "The calculation leaves out spin–orbit coupling, which is strong on Ru, and can change or remove the moments, and with them the order and any gap.", "r²SCAN can give a metal moments that are too large, or that the real one lacks, and can choose the wrong order."], "caution": "Some of these results are doubtful; see the notes after them.", "values": {"formation_energy_eV_per_atom": -2.331, "energy_above_hull_meV_per_atom": 25, "cohesive_energy_eV_per_atom": 5.2, "band_gap_eV": 0.0, "states_at_fermi_level_per_eV_per_atom": 0.36, "unenhanced_sommerfeld_coefficient_mJ_per_K2_per_mol_of_atoms": 0.85, "density_g_per_cm3": 5.25, "volume_Å3_per_atom": 14.55, "magnetic_order": "ferromagnetic", "kind_of_order_is_decided_in_this_method": false, "net_moment_μB_per_formula_unit": 2.0, "dimensions_of_bonding": 3, "is_polar": false, "nearest_neighbours_Å": {"Ru–O": 1.91, "Sr–O": 2.4}, "neighbours": {"Sr1": "6 O (2 at 2.40, 2 at 2.42 and 2 at 2.46 Å) [SrO₆ octahedron, angles 86 to 94°]", "Sr2": "8 O at 2.49 to 3.01 Å [1 more O at 3.44 Å]", "Ru": "6 O (2 at 1.91, 2 at 1.92 and 2 at 1.93 Å) [RuO₆ octahedron]", "O1": "1 Ru at 1.91 Å and 3 Sr (1 at 2.42, 1 at 2.51 and 1 at 2.56 Å)", "O2": "1 Ru at 1.93 Å and 4 Sr at 2.40 to 2.96 Å", "O3": "1 Ru at 1.92 Å and 4 Sr at 2.46 to 3.01 Å"}, "shortest_distances_of_other_pairs_Å": {"Sr–Sr": 3.38, "Sr–Ru": 3.41}, "lowest_mixture_of_other_formulas": [{"formula": "Sr4Ru2O9", "space_group": "P321", "share_of_atoms": 0.75, "formation_energy_eV_per_atom": -2.319, "structure_is_from": "the Materials Project"}, {"formula": "SrO2", "space_group": "C2/c", "share_of_atoms": 0.15, "formation_energy_eV_per_atom": -2.097, "structure_is_from": "OQMD"}, {"formula": "SrO", "space_group": "Fm-3m", "share_of_atoms": 0.1, "formation_energy_eV_per_atom": -2.976, "structure_is_from": "the Materials Project"}], "energy_above_that_mixture_meV_per_atom": 21}, "structure": {"cell": {"a": 5.813, "b": 6.035, "c": 10.092, "beta": 124.73}, "sites": [["Sr", "2a", 0, 0, 0], ["Sr", "4e", 0.2643, 0.0551, 0.7475], ["Ru", "2d", 0.5, 0, 0.5], ["O", "4e", 0.1832, 0.0386, 0.2824], ["O", "4e", 0.2809, 0.6779, 0.0491], ["O", "4e", 0.3927, 0.2372, 0.06]], "relaxed_in": "r²SCAN", "before_relaxation": {"source": "a calculated one from the Open Quantum Materials Database", "space_group": "P2_1/c", "cell": {"a": 5.803, "b": 6.048, "c": 10.095, "beta": 124.52}, "sites": [["Sr", "2a", 0, 0, 0], ["Sr", "4e", 0.2637, 0.055, 0.7475], ["Ru", "2d", 0.5, 0, 0.5], ["O", "4e", 0.1781, 0.0425, 0.2806], ["O", "4e", 0.2774, 0.6774, 0.0481], ["O", "4e", 0.3941, 0.2334, 0.063]]}}, "notes_on_the_results": {"notes": ["Another state ties with parallel spins, which are shown by convention.", "Through its 6 O, Sr1 shares faces with 2 Sr, edges with 4 Sr, and corners with 2 Sr (Sr–O–Sr 107°) and 6 Ru. Through its 8 O, Sr2 shares faces with 1 Sr and 1 Ru, edges with 6 Sr and 2 Ru, and corners with 7 Sr and 1 Ru. Through its 6 O, Ru shares faces with 2 Sr, edges with 4 Sr, and corners with 8 Sr.", "The crystal lies 25 meV per atom above another structure of this formula, one built by analogy with a form of Sr₃WO₆, in space group P1. That structure has a formation energy of −2.356 eV per atom and 13.9 Å³ per atom, and is listed with 60 atoms in its primitive cell. On its own mesh of k-points, that structure's gap is zero in r²SCAN (a full calculation may find another magnetic order, and a gap that differs by about 1 eV).", "The SrO₂ in the mixture lies 9 meV per atom below a measured form, which is in space group I4/mmm (COD 1010114).", "The relaxed crystal is itself among the listed phases, one from OQMD.", "The magnetic order is undecided, since the lowest states are too close to rank with confidence."]}, "run_times": {"relaxation_and_ground_state": ["The learned potential PET-MAD, first guess at the structure, which DFT may not use (20 atoms): 12 s on 4 vCPUs (AMD EPYC).", "r²SCAN single point, 10 runs: from 19 s (20 atoms, 96 k-points, light settings) to 2.8 min (40 atoms, 48 k-points, spin-polarised, light settings) on 4 vCPUs, summing to 11 min.", "r²SCAN single point, 3 runs (spin-polarised, light settings): from 3 s (20 atoms, 96 k-points) to 4 s (40 atoms, 48 k-points) on one H100 GPU, summing to 11 s.", "r²SCAN single point, 4 runs (spin-polarised): from 34 s (40 atoms, 150 k-points) to 74 s (20 atoms, 300 k-points) on 16 vCPUs, summing to 3.5 min.", "r²SCAN relaxation (20 atoms, 140 k-points, spin-polarised, 6 steps): 27 s on 16 vCPUs (AMD EPYC).", "r²SCAN single point with band energies (20 atoms, 300 k-points, bands at 251 k-points, spin-polarised): 88 s on 16 vCPUs (Intel Xeon).", "r²SCAN single point with band energies (20 atoms, 300 k-points, bands at 62 k-points, spin-polarised): 4 s on one H100 GPU.", "Together these used 2.2 vCPU-hours and 15 s of an H100."]}}